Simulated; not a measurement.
{"title": "CCl₄ breaking its C–Cl bond, on bare amorphous InGaZnO₄", "sort": "an etchant's dissociation", "process": "chemical etching, by neutral molecules or atoms in a vacuum, with no ions, light or solvent", "equation": "the surface + CCl₄(g) → CCl₃ (on 1 Ga and 1 O) + Cl (on 2 Zn)", "notation": "A star marks an atom that is bound to the rest of the solid, a dot a dangling bond, and (g) one molecule or atom in the gas.", "surface": "bare amorphous InGaZnO₄.", "molecules": ["CCl₄, carbon tetrachloride"], "series": [{"series": "A molecule breaks one of its bonds on a bare surface (the surface: bare amorphous InGaZnO₄)", "what_changes": "the etchant", "here": "CCl₄"}, {"series": "A molecule breaks one of its bonds on a bare surface (the etchant: CCl₄)", "what_changes": "the surface and its site", "here": "bare amorphous InGaZnO₄"}], "method": {"slab": "The slab was cut from a glass that the learned potential PET-MAD-S 1.6 quenched from the melt, and that r²SCAN+rVV10 relaxed to zero stress. Its lower part is held, and carries three split water molecules. That potential placed the water, and annealed the slab, and r²SCAN+rVV10 then chose among several forms. For this record DFT relaxed all but the 49 held atoms of the slab's 93 (Ga₁₂In₁₂Zn₁₂H₆O₅₁), in a periodic cell of 10.83 by 10.76 Å at 88° (1.16 nm²) that is 27.5 Å high.", "dft": "Plane-wave PAW DFT, with a cutoff of 540 eV (around which the plane waves fade out), the Γ point alone, Gaussian smearing of 0.01 eV and a dipole correction. Each gas is one molecule in a box, at the same cutoff. Structures were converged on r²SCAN+rVV10's own forces, to 0.03 eV/Å unless a doubt says otherwise, by our optimiser, in which a learned potential only chooses the next point. Each energy is then a single point with a search for lower electronic states, magnetic ones included. The values in HSE06-D3(BJ), rev-vdW-DF2 and RPBE are such single points on r²SCAN+rVV10's structures, and not those methods' own minima or saddles. RPBE has no dispersion term, so can put a state that dispersion binds, as it does a large adsorbed molecule, far too high.", "search": "Paths were searched with the potential PET-MAD (PET-MAD-S 1.6, learned from r²SCAN without spin), with D3(BJ) added. From 16 choices of reacting atoms it relaxed 99 poses with the bonds half made, tried to climb from 12 of them to saddles, and drove the bonds from 10 other starts, and found 10 paths, repeats included. The choices were of these sorts: with Cl drawn to In and C to O; with Cl drawn to Ga and C to O; with Cl drawn to Zn and C to O. 6 of the lowest paths were then tried in DFT. The record gives one that runs downhill from the gas if there is one, and otherwise the lowest, preferring those without side reactions. Each saddle has a negative curvature in DFT, and was followed down on both sides. A lower path, or another reaction altogether, may exist. Any barrier between the gas and the path's start wasn't searched for in DFT. Beside those counts, a second search from 26 new starts, with another learned potential, offered DFT no further path. The lowest product was sought from poses of the whole gas, and then by 621 relaxations in another learned potential, with the fragments set down at random sites or as in like cases' products. DFT relaxed 3 of the forms that those searches gave. The times that are listed leave out those searches' runs on the potentials.", "zero_point_terms": "They are harmonic, from the vibrations of 12 atoms at and around the reacting bonds, with all the others held.", "warnings": "The optimiser's points go through the program's interface for dynamics, which can warn of a trajectory's energy whenever the search jumps to an unrelated structure. A real change of electronic state at a given structure shows against its single point, and is then listed as a doubt."}, "known_errors": ["This sort of step hasn't been checked against measurements. Where 17 saddles from the same search were set against experiments, mostly for small molecules on silicon and metals, r²SCAN+rVV10's energy from the gas was off by 0.38 eV on average (70% of their mean size), and too low in 16.", "In a random 44 steps with a whole barrier, a harder search from another seed moved that by a mean 0.04 eV (3%), and lowered no highest saddle by over 0.05 eV, but in two it found only a barrier 0.3 or 0.5 eV (5 or 48%) higher. Of eight with a partial or stray path, it lowered one by 1.05 eV (75% of those barriers' mean). Of 11 with no barrier, it gave a saddle in one. ", "Energies are electronic ones, extrapolated to no smearing, with no zero-point, thermal or entropy terms and no spin–orbit coupling. They hold for this slab and coverage, and the slab's size wasn't varied for this case.", "The usual search tries only some starts, at nearby pairs of sites, so for a dissociation it can miss a much easier route, such as an attack from another side or by a farther atom."], "doubts": ["This is one patch of 1.2 nm² of one glass, whose sites differ from each other and from other patches'.", "Some of these results are doubtful; see the notes after them."], "reacting_bonds": {"mechanism_searched": "One C–Cl bond parts. The halves were drawn towards open atoms of the surface, but are free to end anywhere, or to part further.", "site_and_mechanism": "with Cl drawn to Zn and C to O", "bonds_to_break": ["Cl95–C94"], "pairs_that_the_search_drew_together": ["Zn62–Cl95", "O66–C94"]}, "outcome": "Two saddles were found on the path. The lowest product found with no other bond of the gas parted is CCl₃ (on 1 O and 1 Zn) + Cl (on 2 Zn).", "values": [{"quantity": "barrier", "definition": "The energy of saddle 2 less that of the adsorbed complex. It's the path's largest rise from a minimum to a later saddle. The path itself starts 0.14 eV above the latter, and no barrier between those two was calculated.", "eV": {"r²SCAN+rVV10": 0.44, "HSE06-D3(BJ)": 0.62, "rev-vdW-DF2": 0.4, "RPBE": 0.27}, "agreement": "The slab's 3 methods with dispersion span 0.22 eV, or 50% of r²SCAN+rVV10's value.", "zero_point_term_to_add_eV": {"r²SCAN+rVV10": -0.01}}, {"quantity": "saddle's energy from the gas", "definition": "The energy of saddle 2 less that of the reactants apart. It's negative where the saddle lies below the gas's level.", "eV": {"r²SCAN+rVV10": -0.6, "HSE06-D3(BJ)": -0.35, "rev-vdW-DF2": -0.39, "RPBE": 0.42}, "agreement": "The slab's 3 methods with dispersion agree on the sign, and span 0.25 eV, or 42% of r²SCAN+rVV10's value. RPBE, without dispersion, has the opposite sign to r²SCAN+rVV10.", "zero_point_term_to_add_eV": {"r²SCAN+rVV10": 0.01}}, {"quantity": "reverse barrier", "definition": "The energy of saddle 2 less that of the path's end. It's the largest such rise on the way back from the path's end.", "eV": {"r²SCAN+rVV10": 2.45, "HSE06-D3(BJ)": 2.73, "rev-vdW-DF2": 2.21, "RPBE": 2.08}, "agreement": "The slab's 3 methods with dispersion span 0.52 eV, or 21% of r²SCAN+rVV10's value.", "zero_point_term_to_add_eV": {"r²SCAN+rVV10": -0.03}}, {"quantity": "largest rise", "definition": "Each method's own largest rise from one state to a later one, between the reactants and the products, among the states that it calculated. In r²SCAN+rVV10 it's from the adsorbed complex to saddle 2.", "eV": {"r²SCAN+rVV10": 0.44, "HSE06-D3(BJ)": 0.62, "rev-vdW-DF2": 0.4, "RPBE": 0.42}, "agreement": "The slab's 3 methods with dispersion span 0.22 eV, or 50% of r²SCAN+rVV10's value.", "zero_point_term_to_add_eV": {"r²SCAN+rVV10": -0.01}}, {"quantity": "adsorption energy", "definition": "The energy of the adsorbed complex less that of the reactants apart. It's negative where the gas binds, before it reacts. Only places near the reacting sites were searched.", "eV": {"r²SCAN+rVV10": -1.04, "HSE06-D3(BJ)": -0.97, "rev-vdW-DF2": -0.79, "RPBE": 0.16}, "agreement": "The slab's 3 methods with dispersion agree on the sign, and span 0.25 eV, or 24% of r²SCAN+rVV10's value. RPBE, without dispersion, has the opposite sign to r²SCAN+rVV10.", "zero_point_term_to_add_eV": {"r²SCAN+rVV10": 0.02}}, {"quantity": "reaction energy", "definition": "The energy of the path's end less that of the reactants apart. It's negative where the step releases energy. The product is the minimum in which this path ends, and may not be the lowest.", "eV": {"r²SCAN+rVV10": -3.05, "HSE06-D3(BJ)": -3.08, "rev-vdW-DF2": -2.6, "RPBE": -1.65}, "agreement": "The slab's 3 methods with dispersion agree on the sign, and span 0.48 eV, or 16% of r²SCAN+rVV10's value. RPBE, without dispersion, has the same sign as r²SCAN+rVV10.", "zero_point_term_to_add_eV": {"r²SCAN+rVV10": 0.04}}, {"quantity": "reaction energy to the lowest product found", "definition": "The energy of the same bond's splitting, to the lowest product of a separate search over sites and conformers, which a learned potential proposed and DFT relaxed. No path to that product was calculated. This case's series take this value. In it C94 is bonded to O61, Cl97, Cl98 and Cl96; Cl95 is bonded to Zn62 and Zn73. The lowest product also has Zn60–O61 parted, which its energy includes.", "eV": {"r²SCAN+rVV10": -3.44, "HSE06-D3(BJ)": -3.39, "rev-vdW-DF2": -2.88, "RPBE": -1.65}, "agreement": "The slab's 3 methods with dispersion agree on the sign, and span 0.56 eV, or 16% of r²SCAN+rVV10's value. RPBE, without dispersion, has the same sign as r²SCAN+rVV10."}], "rate_constants": {"about": "log₁₀ of rates in s⁻¹ over one saddle at one site, by harmonic transition-state theory. Each takes its method's energies, and r²SCAN+rVV10's quantum vibrations of the atoms that the zero-point terms cover, with those under 50 cm⁻¹ raised to that. The spread is that of the methods with dispersion. It isn't the whole error, since tunnelling, other paths, anharmonic motion and the other atoms' entropy are left out. None is given where a barrier is too low for the theory, or from a molecule that the method binds by under 3kT. They haven't been checked against measurements, and aren't rates of growth or etching.", "tables": [{"of": "From the gas over saddle 2. It's for a free site and an ideal gas at 1 Torr, and holds while adsorbed molecules mostly desorb again. None is given where they would mostly fill the site.", "rates": [{"celsius": 600, "log10_per_second": {"r²SCAN+rVV10": null, "HSE06-D3(BJ)": 3.7, "rev-vdW-DF2": 4.0, "RPBE": -0.7}}]}, {"of": "From the adsorbed complex over saddle 2. The molecule can desorb instead, so this doesn't rank gases by how readily they react.", "rates": [{"celsius": 25, "log10_per_second": {"r²SCAN+rVV10": 5.3, "HSE06-D3(BJ)": 2.3, "rev-vdW-DF2": 6.0, "RPBE": null}, "spread_in_decades": 3.7}, {"celsius": 250, "log10_per_second": {"r²SCAN+rVV10": 8.6, "HSE06-D3(BJ)": 6.9, "rev-vdW-DF2": 9.0, "RPBE": null}, "spread_in_decades": 2.1}, {"celsius": 600, "log10_per_second": {"r²SCAN+rVV10": 10.4, "HSE06-D3(BJ)": 9.3, "rev-vdW-DF2": 10.6, "RPBE": null}, "spread_in_decades": 1.3}]}, {"of": "Backwards from the path's end over saddle 2.", "rates": [{"celsius": 25, "log10_per_second": {"r²SCAN+rVV10": -28.4, "HSE06-D3(BJ)": -33.0, "rev-vdW-DF2": -24.2, "RPBE": -22.0}, "spread_in_decades": 8.8}, {"celsius": 250, "log10_per_second": {"r²SCAN+rVV10": -10.6, "HSE06-D3(BJ)": -13.3, "rev-vdW-DF2": -8.2, "RPBE": -7.0}, "spread_in_decades": 5.1}, {"celsius": 600, "log10_per_second": {"r²SCAN+rVV10": -1.1, "HSE06-D3(BJ)": -2.7, "rev-vdW-DF2": 0.3, "RPBE": 1.0}, "spread_in_decades": 3.0}]}]}, "notes": ["Where two minima follow each other on the path, the saddle between them wasn't located. They can differ in conformation or in bonding.", "The first search's path had its top at -0.60 eV from the reactants apart in r²SCAN+rVV10, and a saddle at which none of the step's bonds was clearly changing. So the search was repeated from another seed. That gave a path whose saddles and end reach -0.43 eV, and whose end, which may be no minimum or may have reacted further, lies at -0.85 eV. It was less sound or not clearly better, so this record gives the first. The first's end lies at -3.05 eV."], "states": {"about": "All of these are r²SCAN+rVV10's, unless a key names another method. An atom's number is its place in the cell, and a bonded neighbour is any atom within about 1.3 times the sum of the covalent radii, which at a saddle can be a mere contact. Energies count from the surface before the step, with any arriving gas far away. An imaginary wavenumber is from DFT's curvature along a direction that the optimiser's model gave, so its size is a lower limit. A slab's gap and edges are those of the whole thin slab at its k-points, surface states and underside included, so they aren't the material's own. Where a molecule has no bound empty level, its LUMO is a state of its box. The dipole is the whole cell's, and is positive where its positive end is on top.", "in_order": [{"state": "the surface before the step", "is": "a minimum", "bonded_neighbours_Å": {"Zn62": "O74 1.87, O71 1.90, O80 1.94", "O66": "Ga81 1.82, Ga83 1.82"}, "bader_charges_e": {"Zn62": 1.28, "O66": -1.22}, "gap_eV": {"r²SCAN+rVV10": 1.96, "HSE06-D3(BJ)": 3.04}, "band_edges_from_the_vacuum_eV": {"r²SCAN+rVV10": {"highest_filled": -7.24, "lowest_empty": -5.28}, "HSE06-D3(BJ)": {"highest_filled": -8.02, "lowest_empty": -4.99}}, "dipole_e_Å": -1.18}, {"state": "the arriving gas", "is": "a molecule of CCl₄", "lengths_Å": {"Cl95–C94": 1.77}, "bonded_neighbours_Å": {"C94": "Cl96 1.77, Cl97 1.77, Cl98 1.77, Cl95 1.77", "Cl95": "C94 1.77"}, "bader_charges_e": {"C94": 0.54, "Cl95": -0.13}, "homo_lumo_gap_eV": {"r²SCAN+rVV10": 5.31, "HSE06-D3(BJ)": 6.55}}, {"state": "the adsorbed complex", "is": "a minimum off the path, the lowest that was found with the gas whole, which may lie at another site", "energy_eV": -1.04, "lengths_Å": {"Cl95–C94": 1.83, "Cl95–Zn62": 2.6, "Cl97–Zn73": 2.93}, "bonded_neighbours_Å": {"Zn62": "O74 1.88, O71 1.93, O80 1.98, Cl95 2.60", "Zn73": "O69 1.84, O61 1.85, O80 2.04", "C94": "Cl96 1.75, Cl98 1.75, Cl97 1.79, Cl95 1.83", "Cl95": "C94 1.83, Zn62 2.60", "Cl97": "C94 1.79"}, "bader_charges_e": {"Zn62": 1.29, "Zn73": 1.28, "C94": 0.49, "Cl95": -0.16, "Cl97": -0.16, "sum over the atoms from the gas": 0.01}, "gap_eV": {"r²SCAN+rVV10": 2.08, "HSE06-D3(BJ)": 3.2}, "dipole_e_Å": -0.8}, {"state": "the path's start", "is": "a minimum", "energy_eV": -0.9, "lengths_Å": {"Cl95–C94": 1.88, "Zn62–Cl95": 2.47, "O66–C94": 4.7}}, {"state": "saddle 1", "is": "a saddle", "energy_eV": -0.64, "lengths_Å": {"Cl95–C94": 2.68, "Zn62–Cl95": 2.27, "O66–C94": 5.13}, "imaginary_wavenumber_per_cm": 97, "bonded_neighbours_Å": {"Zn62": "O74 1.91, O71 1.97, O80 2.02, Cl95 2.27", "O66": "Ga81 1.81, Ga83 1.83", "C94": "Cl97 1.66, Cl96 1.67, Cl98 1.68", "Cl95": "Zn62 2.27"}, "bader_charges_e": {"Zn62": 1.28, "O66": -1.23, "C94": 0.46, "Cl95": -0.58, "sum over the atoms from the gas": 0.07}, "gap_eV": {"r²SCAN+rVV10": 1.0, "HSE06-D3(BJ)": 2.05}, "dipole_e_Å": -0.37}, {"state": "intermediate 1", "is": "a minimum", "energy_eV": -0.82, "lengths_Å": {"Cl95–C94": 3.87, "Zn62–Cl95": 2.33, "O66–C94": 5.12}, "other_bonds_since_the_reactants": "Zn73–Cl95 formed"}, {"state": "intermediate 2", "is": "a minimum", "energy_eV": -0.67, "lengths_Å": {"Cl95–C94": 5.0, "Zn62–Cl95": 2.31, "O66–C94": 3.41}, "other_bonds_since_the_reactants": "Zn73–Cl95 formed"}, {"state": "saddle 2", "is": "a saddle", "energy_eV": -0.6, "lengths_Å": {"Cl95–C94": 4.95, "Zn62–Cl95": 2.31, "O66–C94": 2.89}, "imaginary_wavenumber_per_cm": 28, "bonded_neighbours_Å": {"Zn62": "O74 1.90, O71 1.98, O80 2.05, Cl95 2.31", "O66": "Ga83 1.84, Ga81 1.85", "C94": "Cl97 1.65, Cl98 1.66, Cl96 1.67", "Cl95": "Zn62 2.31, Zn73 2.44"}, "bader_charges_e": {"Zn62": 1.29, "O66": -1.25, "C94": 0.46, "Cl95": -0.65, "sum over the atoms from the gas": 0.07}, "gap_eV": {"r²SCAN+rVV10": 0.44, "HSE06-D3(BJ)": 1.3}, "dipole_e_Å": -0.31, "other_bonds_since_the_reactants": "Zn73–Cl95 formed"}, {"state": "the path's end", "is": "a minimum", "energy_eV": -3.05, "lengths_Å": {"Cl95–C94": 4.64, "Zn62–Cl95": 2.28, "O66–C94": 1.34}, "bonded_neighbours_Å": {"Zn62": "O74 1.90, O71 2.00, O80 2.04, Cl95 2.28", "O66": "C94 1.34, Ga81 1.98, Ga83 2.04", "C94": "O66 1.34, Cl97 1.76, Cl98 1.79, Cl96 1.84", "Cl95": "Zn62 2.28, Zn73 2.41"}, "bader_charges_e": {"Zn62": 1.29, "O66": -1.25, "C94": 1.05, "Cl95": -0.63, "sum over the atoms from the gas": -0.06}, "gap_eV": {"r²SCAN+rVV10": 1.87, "HSE06-D3(BJ)": 3.01}, "dipole_e_Å": -1.02, "other_bonds_since_the_reactants": "Zn73–Cl95 and Ga83–Cl96 formed"}]}, "structures": {"about": "Positions in Å of the reacting groups and the atoms that hold them, with the vacuum along +z. The minima and saddles are r²SCAN+rVV10's. The slab is periodic in its plane, so two bonded atoms may be printed a cell apart.", "the path's start": "Zn62 9.01 0.10 15.64; O66 7.06 -2.94 16.98; O71 7.15 -0.15 15.20; Zn73 11.32 -2.68 15.81; O74 9.37 1.92 15.35; O80 10.35 -1.15 14.87; Ga81 8.26 -3.97 16.08; Ga83 6.71 -1.89 15.52; C94 8.45 1.14 18.84; Cl95 8.96 -0.49 18.05; Cl96 6.92 1.62 18.12; Cl97 9.70 2.31 18.50; Cl98 8.28 0.80 20.55", "saddle 1": "Zn62 9.04 0.06 15.73; O66 6.97 -2.99 16.98; O71 7.14 -0.14 15.27; Zn73 11.25 -2.60 15.91; O74 9.33 1.91 15.34; O80 10.37 -1.15 14.81; Ga81 8.24 -3.96 16.11; Ga83 6.69 -1.89 15.54; C94 8.38 1.56 18.89; Cl95 9.55 -0.62 17.83; Cl96 6.97 1.53 18.00; Cl97 9.59 2.60 18.42; Cl98 8.36 0.91 20.44", "saddle 2": "Zn62 9.18 0.13 15.80; O66 7.04 -2.82 16.97; O71 7.29 -0.08 15.23; Zn73 11.19 -2.36 16.21; O74 9.42 1.97 15.38; O80 10.42 -1.14 14.78; Ga81 8.28 -3.91 16.14; Ga83 6.79 -1.82 15.44; C94 5.27 -0.94 18.28; Cl95 10.19 -0.71 17.70; Cl96 4.01 -1.49 17.34; Cl97 5.99 0.50 17.87; Cl98 5.71 -1.72 19.67", "the path's end": "Zn62 9.11 0.08 15.82; O66 7.02 -3.02 16.98; O71 7.19 -0.07 15.29; Zn73 11.15 -2.36 16.23; O74 9.39 1.90 15.35; O80 10.36 -1.14 14.78; Ga81 8.36 -4.05 15.95; Ga83 6.60 -1.75 15.44; C94 5.97 -3.33 17.77; Cl95 9.93 -0.90 17.71; Cl96 4.82 -1.90 17.57; Cl97 6.42 -3.48 19.46; Cl98 5.11 -4.80 17.23"}, "notes_on_the_results": {"doubts": ["At saddle 2 none of the step's own bonds is clearly forming or breaking: each is either well beyond a bond's length or little changed by the unstable mode, in which Cl98 moves most. So it's either a very loose saddle or that of another motion on the way, such as a group's turning. Values that rest on it are this path's, and a better path may lie lower."]}, "run_times": ["search for the step's paths with the learned potential PET-MAD and D3(BJ), 2 runs (98 atoms): 1,834 to 2,810 s each on 16 vCPUs (AMD EPYC, Intel Xeon).", "starts for a second search with the learned potential PET-MAD and D3(BJ), 2 runs (98 atoms): 242 to 293 s each on 8 vCPUs (AMD EPYC).", "searches for saddles and their ends with a learned potential, and not DFT, 2 runs (98 atoms): 160 to 165 s each on one shared H100.", "r²SCAN+rVV10 relaxation, with the learned potential PET-MAD choosing the steps, 10 runs (93 to 98 atoms): 37 to 134 s each on 16 vCPUs (AMD EPYC, AMD EPYC 9755, Intel Xeon, Intel Xeon 6975P-C).", "r²SCAN+rVV10 single point, with a search for lower electronic states, 19 runs (93 to 98 atoms): 43 to 259 s each on 16 vCPUs (AMD EPYC, AMD EPYC 9755, Intel Xeon).", "r²SCAN+rVV10 relaxation of a molecule in the DFT code, with the learned potential PET-MAD choosing the steps (5 atoms): 26 s on 8 vCPUs (AMD EPYC).", "r²SCAN+rVV10 single point of a molecule in the DFT code, with a search for lower electronic states (5 atoms): 29 s on 8 vCPUs (AMD EPYC).", "r²SCAN+rVV10 search for saddles and their ends in the DFT code, with the learned potential PET-MAD choosing the steps, 2 runs (98 atoms): 1,681 to 2,594 s each on 16 vCPUs (AMD EPYC, Intel Xeon).", "rev-vdW-DF2 single point, with a search for lower electronic states, 2 runs (93 to 98 atoms): 37 to 64 s each on 16 vCPUs (AMD EPYC, Intel Xeon 6975P-C).", "RPBE single point, with a search for lower electronic states, 2 runs (93 to 98 atoms): 21 to 54 s each on 16 vCPUs (AMD EPYC, AMD EPYC 9755).", "HSE06-D3(BJ) single point, with a search for lower electronic states (98 atoms): 15 s on one H100.", "ωB97M-V single point, with a search for lower electronic states (98 atoms): 25 s on one H100.", "rev-vdW-DF2 single point of a molecule in the DFT code, with a search for lower electronic states (5 atoms): 22 s on 8 vCPUs (AMD EPYC).", "RPBE single point of a molecule in the DFT code, with a search for lower electronic states (5 atoms): 11 s on 8 vCPUs (AMD EPYC).", "HSE06-D3(BJ) single point of a molecule in the DFT code, with a search for lower electronic states (5 atoms): 22 s on 8 vCPUs (AMD EPYC).", "HSE06-D3(BJ) single point, with a search for lower electronic states (93 atoms): 12 s on one H200.", "rev-vdW-DF2 single points on 4 structures in the DFT code, with a search for lower electronic states (98 atoms): 158 s on 16 vCPUs (AMD EPYC).", "RPBE single points on 4 structures in the DFT code, with a search for lower electronic states (98 atoms): 163 s on 16 vCPUs (Intel Xeon).", "HSE06-D3(BJ) single points on 4 structures in the DFT code, with a search for lower electronic states (98 atoms): 51 s on one H200.", "r²SCAN+rVV10 force constants by finite differences in the DFT code, 8 runs (93 to 98 atoms): 287 to 1,331 s each on 16 vCPUs (AMD EPYC, AMD EPYC 9755, Intel Xeon, Intel Xeon 6975P-C).", "r²SCAN+rVV10 force constants by finite differences in the DFT code (5 atoms): 99 s on 8 vCPUs (AMD EPYC).", "rev-vdW-DF2 single points on 3 structures in the DFT code, with a search for lower electronic states (98 atoms): 134 s on 16 vCPUs (AMD EPYC).", "RPBE single points on 3 structures in the DFT code, with a search for lower electronic states (98 atoms): 96 s on 16 vCPUs (AMD EPYC).", "HSE06-D3(BJ) single points on 3 structures in the DFT code, with a search for lower electronic states (98 atoms): 1,239 s on 16 vCPUs (Intel Xeon)."]}